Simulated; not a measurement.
{"formula": "TlNiCo3O8", "space_group": "C2/m", "property": "orbital make-up of the electronic states", "method": {"name": "r²SCAN+U (U = 2.4 eV on Ni and 2.3 eV on Co), with Löwdin's projections of the states", "program": "our DFT code", "known_error": "In our tests on eleven compounds of Cr to Ni, VASP's U, which acts on other orbitals than our DFT code's, gave the d states 1 to 9 points more of the valence edge, in one made the lowest empty state another band's, and moved the d states' centre up by up to 0.4 eV and the anion's p down by up to 0.6 in the five where those were compared, while another choice of orbitals often changes a share by 10 to 60% of itself."}, "notes": ["Our DFT code projects the states on free atoms' orbitals, made orthogonal by Löwdin's method, and our own script averages over energy, so counts and shares are approximate.", "A shell's centre is the mean energy of the middle 80% of its filled states, over all its element's atoms, and its marks are the means around their 10% and 90% points. Its count includes its share of the bonds, so a formally empty shell has one too.", "What a shell has below the lowest energy that is counted, as in the 2s bands of N, O and F, is left out, so its count can be short.", "Energies are from the valence-band top, and states are counted down to −12 eV, or −17 for Tl 6s. A shell may have gaps between its marks, so its centre is a mean and needn't be a level. Weight in a distant band can pull a mark far out, and the centre too.", "The U lowers the filled states of the shell that it acts on and raises the empty ones, so these figures depend on its size.", "The shares of the highest filled and the lowest empty state are means over any states that are degenerate with them. Those within 0.3 eV can differ, since a flatter band nearby can outweigh that state.", "The rest of the states lies in shells that aren't named, such as most elements' outer s, or in no orbital, as between the atoms. Most metals' empty p shells aren't projected on, so their neighbours' counts and shares take in part of that weight.", "These states are calculated without spin–orbit coupling, which would split Tl 6p.", "The remaining notes are on the crystal's structure and ground state.", "In our tests on oxides, the gap in r²SCAN with a U missed measured ones by 0.5 eV on average, and was about as often too wide as too narrow.", "r²SCAN+U can choose the wrong magnetic order, or give one to a crystal that really has none.", "With a U, an order of the d orbitals can distort a crystal far more than it really does."], "caution": "The crystal's structure or ground state is in some doubt; see the notes after the results.", "values": {"filled_shells": {"Tl 6s": {"electrons_per_atom": 0.9, "centre_eV": -5.23, "lower_mark_eV": -7.5, "upper_mark_eV": -1.6}, "Tl 6p": {"electrons_per_atom": 0.6, "centre_eV": -4.24, "lower_mark_eV": -6.4, "upper_mark_eV": -1.0}, "Ni 3d": {"electrons_per_atom": 8.1, "centre_eV": -3.68, "lower_mark_eV": -6.0, "upper_mark_eV": -1.6}, "Co 3d": {"electrons_per_atom": 7.1, "centre_eV": -2.59, "lower_mark_eV": -5.7, "upper_mark_eV": -0.6}, "O 2p": {"electrons_per_atom": 4.9, "centre_eV": -3.43, "lower_mark_eV": -6.1, "upper_mark_eV": -0.9}}, "shares_within_0.3_eV_of_the_valence_band_top_percent": {"O 2p": 48, "Co 3d": 46, "Ni 3d": 3, "the rest": 2}, "shares_within_0.3_eV_of_the_conduction_band_bottom_percent": {"O 2p": 55, "Ni 3d": 31, "Co 3d": 5, "Tl 6s": 3, "Tl 6p": 2, "the rest": 5}, "shares_of_the_highest_filled_state_percent": {"Co 3d": 55, "O 2p": 44, "the rest": 1}, "shares_of_the_lowest_empty_state_percent": {"O 2p": 54, "Ni 3d": 30, "Co 3d": 5, "Tl 6s": 4, "Tl 6p": 2, "the rest": 6}}, "structure": {"cell": {"a": 9.811, "b": 5.621, "c": 6.526, "beta": 122.82}, "sites": [["Tl", "2a", 0, 0, 0], ["Ni", "2d", 0, 0.5, 0.5], ["Co", "2c", 0, 0, 0.5], ["Co", "4f", 0.25, 0.25, 0.5], ["O", "4i", 0.2244, 0, 0.6713], ["O", "4i", 0.2463, 0, 0.3027], ["O", "8j", 0.0214, 0.2492, 0.3244]], "relaxed_in": "r²SCAN+U (U = 2.4 eV on Ni and 2.3 eV on Co)", "starting_structure": "a calculated one, made by putting other elements into a structure from the Materials Project or the Crystallography Open Database and relaxing it with the learned potential PET-OMat"}, "ground_state": {"method": "r²SCAN+U", "program": "our DFT code", "energy_above_hull_meV_per_atom": 87, "magnetic_order": "antiferromagnetic"}, "notes_on_the_results": {"notes": ["The remaining notes are on the crystal's structure and ground state.", "The crystal's relaxation began in space group R-3m with 13 atoms in the primitive cell, and didn't keep that symmetry.", "The electrons with a U may settle in several states, and this is the lowest that a search found in this cell."]}, "run_times": {"this_property": ["Our DFT code, r²SCAN+U single point with density of states (26 atoms, 108 k-points, 720-point k-mesh for the density of states, spin-polarised): 5.4 min on 16 vCPUs (Intel Xeon)."]}}